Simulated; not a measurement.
{"formula": "LuVO4", "space_group": "Cmcm", "property": "Seebeck coefficient against doping and temperature", "of": {"carriers": "electrons"}, "method": {"name": "Boltzmann equation at a constant relaxation time, on r²SCAN's bands with spin–orbit coupling", "program": "The DFT code and BoltzTraP2 26.3.1", "known_error": "In our only tests with gaps over 1 eV in r²SCAN, on three oxides and TiCoSb, whose gaps reach 2.2 eV, it fell short of all 14 measured coefficients, typically by a third."}, "notes": ["BoltzTraP2 interpolated the bands from 181 k-points that symmetry leaves distinct, and misses further points near the edges by about 1 meV.", "Each mass is that of one parabolic band with as many electrons and the same conductivity or Seebeck coefficient.", "The values without an axis are for grains of all orientations side by side.", "While one sign of carrier conducts, the coefficient depends on how the relaxation time changes with energy, and not on its length. The second set of values has scattering in proportion to the density of states, which in doped crystals missed measurements by more, nearly always falling short, and sometimes had the wrong sign.", "The highest power factor is sought among the dopings of 10¹⁷ to 10²¹ per cm³ that give the coefficient the carriers' own sign, and leave the Fermi level within 0.5 eV of the gap.", "Doping only moves the Fermi level in the static crystal's bands, which is crude at 10²¹ per cm³. Phonon drag and polarons are left out, and whether the crystal can be so doped or so heated isn't calculated.", "The remaining notes are on the crystal's structure and ground state.", "In our tests on thirteen oxides of pentavalent V, the gap in r²SCAN was from 13% narrower than the measured one to 30% wider, and more often wider."], "values": {"net_doping_per_cm3": [1e+18, 1e+19, 1e+20, 1e+21], "seebeck_coefficient_microvolt_per_K": {"300 K": [-540, -344, -161, -46], "600 K": [-638, -440, -248, -99], "900 K": [-710, -512, -317, -148]}, "seebeck_coefficient_with_scattering_by_density_of_states_microvolt_per_K": {"300 K": [-484, -289, -114, -5], "600 K": [-574, -377, -185, -26], "900 K": [-637, -439, -244, -66]}, "seebeck_coefficient_by_axis_microvolt_per_K": {"a": {"300 K": [-540, -344, -161, -43], "600 K": [-634, -437, -244, -88], "900 K": [-701, -503, -308, -135]}, "b": {"300 K": [-541, -344, -162, -51], "600 K": [-642, -444, -253, -110], "900 K": [-718, -520, -326, -159]}, "c": {"300 K": [-541, -344, -161, -47], "600 K": [-640, -442, -250, -105], "900 K": [-717, -519, -324, -158]}}, "conductivity_over_relaxation_time_1e18_per_ohm_m_s": {"300 K": [0.02, 0.19, 1.9, 14], "600 K": [0.016, 0.16, 1.6, 12], "900 K": [0.012, 0.12, 1.1, 8.4]}, "conductivity_over_relaxation_time_by_axis_1e18_per_ohm_m_s": {"a": {"300 K": [0.029, 0.29, 2.8, 20], "600 K": [0.024, 0.24, 2.3, 16], "900 K": [0.017, 0.17, 1.6, 12]}, "b": {"300 K": [0.018, 0.18, 1.7, 13], "600 K": [0.015, 0.15, 1.5, 11], "900 K": [0.011, 0.11, 1.1, 8.4]}, "c": {"300 K": [0.011, 0.11, 1.1, 8.2], "600 K": [0.0096, 0.096, 0.93, 6.9], "900 K": [0.0069, 0.069, 0.67, 5.2]}}, "fermi_level_above_the_conduction_band_bottom_eV": {"300 K": [-0.1, -0.04, 0.04, 0.21], "600 K": [-0.26, -0.14, -0.01, 0.17], "900 K": [-0.46, -0.28, -0.1, 0.11]}, "conductivity_mass_in_electron_masses": {"300 K": [1.4, 1.4, 1.5, 2.0], "600 K": [1.7, 1.7, 1.8, 2.4], "900 K": [2.4, 2.4, 2.5, 3.3]}, "seebeck_mass_in_electron_masses": {"300 K": [1.4, 1.4, 1.5, 1.6], "600 K": [1.5, 1.5, 1.6, 1.8], "900 K": [1.8, 1.8, 1.8, 2.0]}, "highest_power_factor_over_relaxation_time_1e10_W_per_m_K2_s": {"300 K": 4.9, "600 K": 12, "900 K": 19}, "doping_at_that_power_factor_per_cm3": {"300 K": 1e+20, "600 K": 4e+20, "900 K": 8e+20}, "seebeck_coefficient_at_that_power_factor_microvolt_per_K": {"300 K": -138, "600 K": -148, "900 K": -164}, "gap_of_these_bands_eV": 3.58}, "structure": {"cell": {"a": 5.764, "b": 8.593, "c": 6.925}, "sites": [["Lu", "4a", 0, 0, 0], ["V", "4c", 0, 0.3626, 0.25], ["O", "8f", 0, 0.2515, 0.053], ["O", "8g", 0.2439, 0.9746, 0.25]], "relaxed_in": "r²SCAN", "starting_structure": "a calculated one from the Open Quantum Materials Database"}, "ground_state": {"method": "r²SCAN", "program": "dft", "energy_above_hull_meV_per_atom": 77, "magnetic_order": "none"}, "notes_on_the_results": {"notes": ["The bands have a gap of 3.58 eV, against a gap of 3.62 eV without spin–orbit coupling.", "Within 0.3 eV of their bottom, the conduction bands have minima at Γ (one valley) and at the zone-boundary point k = (0, 1, 0) (one valley, 0.29 eV higher). Here k is in the reciprocal axes of the conventional cell. Valleys with a barrier of under 15 meV between them count as one.", "The remaining notes are on the crystal's structure and ground state.", "The crystal lies 77 meV per atom above another structure of this formula, a measured one (COD 9013518) in space group I4_1/amd."]}, "run_times": {"this_property": ["r²SCAN+SOC single point with band energies, 2 runs (12 atoms, 48 k-points): 26 s (bands at 52 k-points) and 26 s (bands at 157 k-points) on 16 vCPUs (Intel Xeon).", "r²SCAN+SOC single point with band energies (12 atoms, 48 k-points, bands at 4 k-points): 28 s on 4 vCPUs (Intel Xeon).", "BoltzTraP2, band interpolation and Boltzmann transport (12 atoms, 19 bands, 181 irreducible k-points): 10 s on 4 vCPUs (AMD EPYC).", "BoltzTraP2, band interpolation and search for valleys (12 atoms, 19 bands, 181 irreducible k-points): 3 s on 4 vCPUs (AMD EPYC).", "Together these used 17 vCPU-minutes."]}}